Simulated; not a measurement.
{"formula": "CdH2SCl2", "space_group": "Cmc2_1", "property": "relaxed structure and formation energy", "method": {"name": "r²SCAN+rVV10", "program": "dft", "known_error": "On molecular and organic crystals with hydrogen in our tests, none with a Hubbard U, it put 14 formation energies 0.1 eV per atom below their measured enthalpies, and made volumes 5% too small, on average. Its competing phases and elements may have used any of our builds. Put on one zero, their energies agreed within 0.13 meV per atom in nine of ten, but about one magnetic run in fifty ended in another state."}, "notes": ["The hull is built from a list of measured and predicted phases of these elements, in the same method. Most of those were relaxed by a learned potential and then loosely by DFT, which in a few left the potential's cell as it was.", "The formation energy leaves out zero-point energy, which matters with so much hydrogen.", "The formation energy is relative to hcp Cd, H₂ molecules, orthorhombic S₈ and Cl₂ molecules.", "Our list of phases has no other structure of this formula, so none was compared.", "The gap in r²SCAN+rVV10 is typically 20 to 30% too narrow, by our tests."], "values": {"formation_energy_eV_per_atom": -0.764, "energy_above_hull_meV_per_atom": 38, "cohesive_energy_eV_per_atom": 2.71, "band_gap_eV": 3.93, "gap_is_direct": false, "least_direct_gap_eV": 4.02, "density_g_per_cm3": 3.18, "volume_Å3_per_atom": 18.94, "magnetic_order": "none", "dimensions_of_bonding": 1, "is_polar": true, "nearest_neighbours_Å": {"H–S": 1.36, "H–Cl": 2.49, "Cd–Cl": 2.57}, "neighbours": {"Cd": "4 Cl (2 at 2.57 and 2 at 2.64 Å) and 1 S at 2.61 Å [CdCl₄S square pyramid]", "H": "1 S at 1.36 Å, facing 1 Cl at 2.49 Å (S–H···Cl 150°)", "S": "2 H at 1.36 Å (93° apart) and 1 Cd at 2.61 Å", "Cl": "1 H at 2.49 Å (bonded to another atom) and 2 Cd at 2.57 and 2.64 Å (Cd–Cl–Cd 86°)"}, "shortest_distances_of_other_pairs_Å": {"Cd–Cd": 3.55}, "lowest_mixture_of_other_formulas": [{"formula": "CdCl2", "space_group": "R-3m", "share_of_atoms": 0.5, "formation_energy_eV_per_atom": -1.429, "structure_is_from": "the Materials Project"}, {"formula": "H2S", "space_group": "Pbcm", "share_of_atoms": 0.5, "formation_energy_eV_per_atom": -0.175, "structure_is_from": "the Materials Project"}], "energy_above_that_mixture_meV_per_atom": 38}, "structure": {"cell": {"a": 10.149, "b": 7.055, "c": 6.347}, "sites": [["Cd", "4a", 0, 0.1132, 0], ["H", "8b", 0.097, 0.3174, 0.3965], ["S", "4a", 0, 0.389, 0.273], ["Cl", "8b", 0.167, 0.1139, 0.6962]], "relaxed_in": "r²SCAN+rVV10", "before_relaxation": {"source": "a calculated one from the Alexandria database", "space_group": "Cmc2_1", "cell": {"a": 10.641, "b": 8.34, "c": 6.456}, "sites": [["Cd", "4a", 0, 0.0882, 0], ["H", "8b", 0.0924, 0.29, 0.3714], ["S", "4a", 0, 0.3449, 0.2445], ["Cl", "8b", 0.1609, 0.0999, 0.6992]]}}, "notes_on_the_results": {"notes": ["DFT reaches this structure both by itself and after a learned potential has taken the relaxation's first steps. No distortion of lower symmetry was looked for, except any that an order of spins or orbitals brings, so the crystal may be unstable against one.", "Through its 1 S and 4 Cl, Cd shares edges with 2 Cd.", "The strongest bonds, judged by their lengths, form chains, and the shortest contact between those is H–Cl at 2.76 Å. Between atoms other than H it is S–Cl at 3.42 Å.", "No moments survive from a start with parallel spins.", "The band gap is indirect, from a point near k = (0, 0.53, 0) to Γ. The least direct gap lies at Γ. Here k is in the reciprocal axes of the conventional cell."]}, "run_times": {"relaxation_and_ground_state": ["The learned potential PET-MAD, first guess at the structure, which DFT may not use (12 atoms): 15 s on 4 vCPUs (AMD EPYC).", "r²SCAN+rVV10 single point, 2 runs (12 atoms, 36 k-points, spin-polarised): 17 to 23 s each on 4 vCPUs (Intel Xeon).", "r²SCAN+rVV10 relaxation, 4 runs (12 atoms): from 16 s (48 k-points, 2 steps) to 31 s (36 k-points, 5 steps) on 4 vCPUs (Intel Xeon), summing to 93 s.", "r²SCAN+rVV10 relaxation (12 atoms, 180 k-points, 2 steps): 14 s on 16 vCPUs (Intel Xeon).", "r²SCAN+rVV10 single point with band energies (12 atoms, 48 k-points, bands at 71 k-points): 19 s on 16 vCPUs (Intel Xeon).", "r²SCAN+rVV10 single point with band energies (12 atoms, 48 k-points, bands at 11 k-points): 13 s on 4 vCPUs (Intel Xeon).", "Together these used 20 vCPU-minutes."]}}